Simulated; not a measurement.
{"material": "LuAu3Al7", "space_group": "R-3c (167)", "method": "Plane-wave PAW DFT in our DFT code, on a perfect, fully ordered crystal, which may really be disordered, or stable only at another pressure or temperature. The main method, r²SCAN, relaxed it at 0 K within its space group, and searched its primitive cell for a lower electronic or magnetic state. Its Fermi surface is in r²SCAN, PBEsol, LAK (the meta-GGA of Lebeda, Aschebrock and Kümmel), HSE06 and r²SCAN with spin–orbit coupling, all from that structure and any moments, with no further search. Spin–orbit coupling is left out unless it's named. The interpolated bands were cut into sheets at a row of energies, for a thermal mean at 295 K, and Chambers's formula was summed over the electrons' semiclassical orbits on them, without magnetic breakdown. Except in any section on phonons, the scattering isn't calculated. Every state is assumed to have either the same mean free path λ or the same relaxation time, whose size then cancels from the weak-field Hall coefficient. In r²SCAN with spin–orbit coupling the sheets are the program's coarser ones, since the run with the usual ones failed. The Hall tensors for assumed scattering in r²SCAN with spin–orbit coupling, at 295 K, and any bands' parts of them, come instead from further runs, in which our own code summed the weak-field limit of Chambers's formula over the sheets' triangles, with no orbits. Those sheets were cut at the usual accuracy, though in r²SCAN with spin–orbit coupling without the program's optional refinement.", "definitions": "The Hall tensor R is that of E = (R B) × J, and is negative for electrons. Its mean is a third of its trace. The Hall density is 1/|eR|, from that mean, and counts the carriers only for a single round pocket. ρλ is the resistivity times an equal path, and its mean is that of the mean conductivity. The Hall mobility is the size of the mean R over the mean resistivity, so in an anisotropic metal it mixes directions. It's left out where the anisotropy is extreme, or puts it above the mobility for every choice of axes. The ballistic conductance is per area of the named plane. x lies along a, y in the plane of a and b, and z at right angles to both.", "tests": "Our tests, as shares of a Hall tensor's largest component (or of 0.5e-10 m³/C, if that is more), for assumed scattering: in the main method, finer meshes and sheets moved about 4,000 metals' tensors at 0 K by a median 0.3%, about one in 100 by over 10%, and the worst by 56%. Our own sum over the triangles stands in for the orbits where the usual sheets failed, where ρλ differs over tenfold between directions, or where the tensors at 0 and 295 K lie very far apart. In PBEsol, VASP with BoltzTraP2 repeated 131 cells of up to 8 atoms within a median 2.5% for equal paths and 5% for equal times, though a tenth were over about 20% off, and the worst 73%. The finer settings moved the mean transverse magnetoresistance at 100 T nm by a median 0.3% of itself and up to 20%, where it's over 0.001%. HSE06's k-mesh is twice as coarse as the others', and neither it nor the phonons' meshes were tested.", "lab_check": "Our Hall coefficients missed their lab check, which was fixed beforehand for equal paths. In 15 nonmagnetic compounds at room temperature, two of them silicides and none an aluminide, the main method's differed from the measured ones by a median 59%, with one sign wrong, and 5 of 14 elements' signs were wrong too. For equal times the compounds' differed by 57%, with no sign wrong. With the phonons' own scattering they differed by 39%, with no sign wrong, in the 14 that gave a value. Most of the measurements are of films or were read off figures, and three doubtful ones were left out. Other studies of three of our worst misses, which we looked for only afterwards, differ from those used by up to tenfold and lie nearer to ours, so these figures may overstate our errors up to twofold.", "doubts": ["Some of these results are doubtful; see the notes after them."], "with_the_phonons'_scattering": "Its phonons weren't calculated, so its stability is unchecked too.", "Hall_coefficient_at_295_K_for_assumed_scattering_1e-10_m3_C": {"r²SCAN": {"equal_mean_free_paths": {"field along a": 11.3, "field along c": 5.15, "mean": 9.26}, "equal_relaxation_times": {"field along a": 8.3, "field along c": 0.93, "mean": 5.85}}, "PBEsol": {"equal_mean_free_paths": {"field along a": 10.9, "field along c": 5.25, "mean": 9.03}, "equal_relaxation_times": {"field along a": 8.48, "field along c": 1.47, "mean": 6.14}}, "LAK": {"equal_mean_free_paths": {"field along a": 10.9, "field along c": 5.17, "mean": 8.98}, "equal_relaxation_times": {"field along a": 7.96, "field along c": 1.22, "mean": 5.71}}, "HSE06": {"equal_mean_free_paths": {"field along a": 11.5, "field along c": 4.87, "mean": 9.3}, "equal_relaxation_times": {"field along a": 8.47, "field along c": 0.666, "mean": 5.87}}, "r²SCAN with spin–orbit coupling": {"equal_mean_free_paths": {"field along a": 10.8, "field along c": 4.74, "mean": 8.75}, "equal_relaxation_times": {"field along a": 6.64, "field along c": 0.602, "mean": 4.63}}}, "its_mean_for_equal_paths": {"sign": "All 5 methods with a value have it positive, though they share that assumption.", "range_across_methods_1e-10_m3_C": 0.55, "as_percent_of_their_mean_size": 6.1}, "from_that_mean": {"r²SCAN": {"sign": "as of holes", "Hall_density_1e22_per_cm3": 0.674, "Hall_density_per_atom": 0.119, "Hall_mobility_for_each_nm_of_path_cm2_V_s": 3.37}, "PBEsol": {"sign": "as of holes", "Hall_density_1e22_per_cm3": 0.691, "Hall_density_per_atom": 0.122, "Hall_mobility_for_each_nm_of_path_cm2_V_s": 3.39}, "LAK": {"sign": "as of holes", "Hall_density_1e22_per_cm3": 0.695, "Hall_density_per_atom": 0.122, "Hall_mobility_for_each_nm_of_path_cm2_V_s": 3.28}, "HSE06": {"sign": "as of holes", "Hall_density_1e22_per_cm3": 0.671, "Hall_density_per_atom": 0.118, "Hall_mobility_for_each_nm_of_path_cm2_V_s": 3.35}, "r²SCAN with spin–orbit coupling": {"sign": "as of holes", "Hall_density_1e22_per_cm3": 0.713, "Hall_density_per_atom": 0.126, "Hall_mobility_for_each_nm_of_path_cm2_V_s": 2.93}}, "by_band_in_r²SCAN_for_equal_paths": {"about": "The bands near the Fermi level, upwards in energy, but for those with next to no part. Two that a screw axis sticks together on a face of the zone count as one.", "bands": [{"percent_of_the_conductivity": 1.7, "part_of_the_mean_Hall_coefficient_1e-10_m3_C": 1.28}, {"percent_of_the_conductivity": 7.2, "part_of_the_mean_Hall_coefficient_1e-10_m3_C": 2.11}, {"percent_of_the_conductivity": 13.8, "part_of_the_mean_Hall_coefficient_1e-10_m3_C": 3.02}, {"percent_of_the_conductivity": 33.3, "part_of_the_mean_Hall_coefficient_1e-10_m3_C": 3.65}, {"percent_of_the_conductivity": 44.0, "part_of_the_mean_Hall_coefficient_1e-10_m3_C": -0.81}]}, "magnetoresistance": {"about": "The rise of the resistivity in a field, in % and to no finer than 0.001, for equal paths. It depends only on the field times the path. A mean is over fields and currents along x, y and z. These values have no lab check.", "transverse_mean": {"r²SCAN": {"100 T nm": 2.4, "1000 T nm": 53.0}, "PBEsol": {"100 T nm": 2.3, "1000 T nm": 53.0}, "LAK": {"100 T nm": 2.4, "1000 T nm": 53.0}, "HSE06": {"100 T nm": 2.3, "1000 T nm": 53.0}, "r²SCAN with spin–orbit coupling": {"100 T nm": 1.9, "1000 T nm": 51.0}}, "longitudinal_mean": {"r²SCAN": {"100 T nm": 1.5, "1000 T nm": 31.0}, "PBEsol": {"100 T nm": 1.6, "1000 T nm": 33.0}, "LAK": {"100 T nm": 1.5, "1000 T nm": 30.0}, "HSE06": {"100 T nm": 1.5, "1000 T nm": 29.0}, "r²SCAN with spin–orbit coupling": {"100 T nm": 1.2, "1000 T nm": 28.0}}, "in_r²SCAN_at_100_T_nm": {"field along x": {"current along x": 0.8, "current along y": 0.88, "current along z": 4.6}, "field along y": {"current along x": 0.87, "current along y": 0.81, "current along z": 4.6}, "field along z": {"current along x": 1.6, "current along y": 1.6, "current along z": 3.0}}}, "Fermi_surface": {"r²SCAN": {"rho_lambda_1e-16_ohm_m2": {"along a": 22.4, "along c": 50.1, "mean": 27.5}, "mean_speed_1e5_m_s": 7.23, "ballistic_conductance_1e15_S_m2": {"(0001)": 0.184, "(10-10)": 0.312, "(11-20)": 0.304, "(10-11)": 0.296}}, "PBEsol": {"rho_lambda_1e-16_ohm_m2": {"along a": 21.8, "along c": 47.8, "mean": 26.6}, "mean_speed_1e5_m_s": 6.84, "ballistic_conductance_1e15_S_m2": {"(0001)": 0.193, "(10-10)": 0.321, "(11-20)": 0.314, "(10-11)": 0.305}}, "LAK": {"rho_lambda_1e-16_ohm_m2": {"along a": 22.4, "along c": 49.6, "mean": 27.4}, "mean_speed_1e5_m_s": 7.3, "ballistic_conductance_1e15_S_m2": {"(0001)": 0.187, "(10-10)": 0.312, "(11-20)": 0.305, "(10-11)": 0.296}}, "HSE06": {"rho_lambda_1e-16_ohm_m2": {"along a": 22.6, "along c": 51.0, "mean": 27.8}, "mean_speed_1e5_m_s": 7.99, "ballistic_conductance_1e15_S_m2": {"(0001)": 0.181, "(10-10)": 0.309, "(11-20)": 0.301, "(10-11)": 0.294}}, "r²SCAN with spin–orbit coupling": {"rho_lambda_1e-16_ohm_m2": {"along a": 24.0, "along c": 58.7, "mean": 29.9}, "mean_speed_1e5_m_s": 7.02, "ballistic_conductance_1e15_S_m2": {"(0001)": 0.163, "(10-10)": 0.291, "(11-20)": 0.283, "(10-11)": 0.275}}}, "at_0_K": {"Hall_coefficient_1e-10_m3_C": {"r²SCAN": {"equal_mean_free_paths": {"field along a": 12.0, "field along c": 5.89, "mean": 9.97}, "equal_relaxation_times": {"field along a": 8.84, "field along c": 0.914, "mean": 6.2}}}, "largest_change_of_a_component_with_finer_meshes_and_sheets_in_r²SCAN": {"equal_mean_free_paths": {"1e-10_m3_C": 0.035, "percent_of_the_largest_component": 0.3}, "equal_relaxation_times": {"1e-10_m3_C": 0.021, "percent_of_the_largest_component": 0.2}}}, "copper_calculated_likewise": {"Hall_coefficient_at_295_K_1e-10_m3_C": {"with_the_phonons'_scattering": {"r²SCAN": -0.399, "PBEsol": -0.389, "RPBE": -0.477}, "equal_mean_free_paths": {"r²SCAN": -0.357, "PBEsol": -0.358, "LAK": -0.35, "HSE06": -0.375}, "equal_relaxation_times": {"r²SCAN": -0.452, "PBEsol": -0.453, "LAK": -0.444, "HSE06": -0.472}}, "transverse_magnetoresistance_at_100_T_nm_percent": {"r²SCAN": 0.027, "PBEsol": 0.027, "LAK": 0.027, "HSE06": 0.028}}, "structure_in_r²SCAN": {"conventional_cell": {"lengths_A": [8.0184, 8.0184, 20.8923], "angles_deg": [90.0, 90.0, 120.0]}, "primitive_vectors_A": [[4.0092, 2.3147, 6.9641], [-4.0092, 2.3147, 6.9641], [0.0, -4.6294, 6.9641]], "fractional_sites": [["Lu", 0.0, 0.0, 0.0], ["Lu", 0.5, 0.5, 0.5], ["Au", 0.5763, 0.9237, 0.25], ["Au", 0.25, 0.5763, 0.9237], ["Au", 0.9237, 0.25, 0.5763], ["Au", 0.4237, 0.0763, 0.75], ["Au", 0.75, 0.4237, 0.0763], ["Au", 0.0763, 0.75, 0.4237], ["Al", 0.25, 0.25, 0.25], ["Al", 0.75, 0.75, 0.75], ["Al", 0.1472, 0.3325, 0.9318], ["Al", 0.9318, 0.1472, 0.3325], ["Al", 0.3325, 0.9318, 0.1472], ["Al", 0.5682, 0.1675, 0.3528], ["Al", 0.1675, 0.3528, 0.5682], ["Al", 0.3528, 0.5682, 0.1675], ["Al", 0.8528, 0.6675, 0.0682], ["Al", 0.0682, 0.8528, 0.6675], ["Al", 0.6675, 0.0682, 0.8528], ["Al", 0.4318, 0.8325, 0.6472], ["Al", 0.8325, 0.6472, 0.4318], ["Al", 0.6472, 0.4318, 0.8325]]}, "notes_on_the_results": {"doubts": ["In HSE06 the program warned of a possible lower state, with a gap or unpaired spins, though true metals can get that warning too. None was searched for.", "In r²SCAN its ρλ differs 2.2-fold between directions, so a polycrystal's Hall coefficient can lie far from this mean."]}, "run_times": ["r²SCAN relaxation of the crystal, with a search for lower electronic states, in our DFT code (22 atoms): 300 s on 32 vCPUs (Intel Xeon).", "r²SCAN Fermi sheets at 295 K, with their orbits in a magnetic field, in our DFT code (22 atoms): 617 s on 16 vCPUs (Intel Xeon).", "r²SCAN Fermi sheets at 0 K, with their orbits in a magnetic field, in our DFT code, 2 runs (22 atoms): 65 to 146 s each on 16 vCPUs (Intel Xeon).", "PBEsol Fermi sheets at 295 K, with their orbits in a magnetic field, in our DFT code (22 atoms): 370 s on 16 vCPUs (Intel Xeon).", "LAK Fermi sheets at 295 K, with their orbits in a magnetic field, in our DFT code (22 atoms): 506 s on 16 vCPUs (AMD EPYC 9755).", "HSE06 Fermi sheets at 295 K, with their orbits in a magnetic field, in our DFT code (22 atoms): 530 s on 16 vCPUs (Intel Xeon).", "r²SCAN with spin–orbit coupling Fermi sheets at 295 K, with their orbits in a magnetic field, in our DFT code, in which at least one calculation stopped for want of memory: 382 s on 16 vCPUs (Intel Xeon).", "r²SCAN with spin–orbit coupling Fermi sheets at 295 K, with their orbits in a magnetic field, in our DFT code (22 atoms): 215 s on 16 vCPUs (Intel Xeon).", "r²SCAN with spin–orbit coupling Fermi sheets at 295 K, for the sum over their triangles, in our DFT code (22 atoms): 431 s on 16 vCPUs (Intel Xeon)."]}